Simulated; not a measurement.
{"formula": "V6Mo5Fe", "space_group": "Immm", "property": "Bader charges", "method": {"name": "r²SCAN, with Bader's analysis of the density", "program": "our DFT code", "known_error": "In our tests on over 100 crystals, our DFT code's and VASP's mean charges of an element differed by 0.01 e in the median, and by about 0.3 e at most, in perchlorates, where our DFT code's match a calculation with all the electrons."}, "notes": ["A Bader charge is not an oxidation state: in a salt it's usually smaller, and in an alloy it also counts how the atoms share the space.", "Our own script averages the atoms' charges, and gives any maximum of the density on a bond between two like atoms of a non-metal or metalloid to those atoms.", "Electrons between the atoms, as in an electride, count as an atom's unless the density has a maximum there.", "The remaining notes are on the crystal's structure and ground state.", "r²SCAN puts the magnetic metals Cr, Fe and Co too low in energy beside many of their compounds, so one that has been made can seem unstable, most of all where that element is among its competing phases.", "r²SCAN can give a metal moments that are too large, or that the real one lacks, and can choose the wrong order."], "structure": {"cell": {"a": 4.288, "b": 6.067, "c": 12.891}, "sites": [["V", "4g", 0, 0.2512, 0], ["V", "8l", 0, 0.25, 0.3341], ["Mo", "2b", 0, 0.5, 0.5], ["Mo", "4i", 0, 0, 0.1672], ["Mo", "4j", 0.5, 0, 0.337], ["Fe", "2c", 0.5, 0.5, 0]], "relaxed_in": "r²SCAN", "starting_structure": "a calculated one from the Alexandria database"}, "values": {"mean_charges_e": {"V": 0.67, "Mo": -0.66, "Fe": -0.75}, "mean_basin_volumes_Å3": {"V": 10.7, "Mo": 17.7, "Fe": 14.9}}, "ground_state": {"method": "r²SCAN", "program": "our DFT code", "energy_above_hull_meV_per_atom": 25, "magnetic_order": "ferrimagnetic"}, "run_times": {"this_property": ["Our DFT code, r²SCAN single point with Bader charges (12 atoms, 540 k-points, spin-polarised): 55 s on 16 vCPUs (AMD EPYC)."]}}